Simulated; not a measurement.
{"formula": "Cu2HgSnTe2Se2", "space_group": "C2", "property": "point defect", "of": {"defect": "Li on Hg's site"}, "method": {"name": "HSE06 supercell at one k-point, with the atoms held where r²SCAN+rVV10 left them after a search in PBEsol, and corrected for its size", "program": "VASP 6.6.1, with our DFT code for the band gap and the permittivities, and pydefect 0.10.1 for the correction", "known_error": "Only two deep acceptors' levels were checked, which were 0.06 and 0.13 eV deeper than measured; those tests had no host whose gap r²SCAN closes."}, "notes": ["Charges from +1 to −1 were calculated, in a supercell of 48 atoms whose images lie 11.2 Å apart. There, at one mean-value k-point, away from Γ, VASP relaxed eight defect structures with PBEsol, and then, with r²SCAN+rVV10, the best at each charge that the defect held. A relaxation stops, often at its first step in the second functional, once it is predicted to gain under 4 meV more in the first or 8 meV in the second, and that gain is counted. One that runs out of steps may have up to 50 meV left. The size correction (after Kumagai and Oba) uses a static permittivity of 17 to 20 by axis, from our DFT code's perturbation theory with r²SCAN. That functional gives this crystal next to no gap, so the permittivity is a rough one, from a coarse k-mesh that avoids the points of high symmetry.", "A shallow level's depth isn't the hybrid's own, since the model takes its mass and permittivity from the study in r²SCAN.", "The remaining notes are on the crystal's structure and ground state.", "r²SCAN+rVV10 puts Cu's and Ag's filled d levels too high, so such a compound's gap is typically 0.6 to 1.1 eV too narrow, and can close."], "caution": "Some of these results are doubtful; see the notes after them.", "values": {"host_band_gap_eV": 0.37, "stable_charges": [0, -1], "transition_levels": [{"charges": "0/-1", "above_valence_band_eV": 0.04, "below_conduction_band_eV": 0.33, "kind": "shallow acceptor"}]}, "structure": {"cell": {"a": 13.254, "b": 6.028, "c": 6.018, "beta": 116.4}, "sites": [["Cu", "4c", 0.2499, 0, 0.2766], ["Hg", "2a", 0, 0.4976, 0], ["Sn", "2b", 0, 0.0284, 0.5], ["Te", "4c", 0.1451, 0.7609, 0.8873], ["Se", "4c", 0.14, 0.2514, 0.3918]], "relaxed_in": "r²SCAN+rVV10", "starting_structure": "a calculated one from the Open Quantum Materials Database"}, "ground_state": {"method": "r²SCAN+rVV10", "program": "our DFT code", "energy_above_hull_meV_per_atom": 23, "magnetic_order": "none"}, "notes_on_the_results": {"notes": ["VASP then ran HSE06 on two of the defect's structures and on the perfect cell, with the atoms held. Those are the states that were stable in r²SCAN or might become so, and the hybrid hasn't tested any other charge. The valence-band top is the perfect cell's highest level, moved by r²SCAN's step from its k-point to the true top, and the gap of 0.4 eV is HSE06's by our DFT code. Spin–orbit coupling is left out, and may narrow that gap by up to a few tenths of an eV.", "As the Fermi level rises through the gap, the defect's charge goes from 0 to −1. (0/−1) is shallow: no deeper state of its hole was found, and a hydrogen-like model with a calculated band mass of 1.1 free-electron masses binds it by roughly 0.044 eV. No positive state was found to be stable in the gap.", "Counting from the valence-band top, the study from r²SCAN+rVV10's energies, in the same gap, has (0/−1) shallow, about 0.044 eV from the valence-band top by a hydrogen-like model.", "At a charge of −1, it has 2 Se at 2.55 Å and 2 Te at 2.76 Å, where Hg had 2 Se at 2.70 Å and 2 Te at 2.80 Å.", "In HSE06 some of the charge is in a band at a charge of 0, so that state is left out.", "These further numbers aren't settled. A state at a charge of 0 isn't counted, since some of the charge is in a band. If it is counted, then by HSE06's own states, at 0 and −1, (0/−1) lies 0.07 eV above the valence-band top. The energy of so spread a hole depends on the cell. At its one k-point, the perfect crystal's highest filled level lies 0.17 eV below the valence-band top, and the hole gains up to 0.10 eV by exchange with itself.", "With so narrow a gap in r²SCAN the bands are far from parabolic, so the band mass is rough, and so is a shallow level's depth. Only the nearest neighbours are listed, so longer bonds may be left out.", "In r²SCAN+rVV10 the crystal's bands meet or nearly do, so its step to the valence-band top is rough."]}, "run_times": {"this_property": ["Our DFT code, r²SCAN single point, 2 runs (8 atoms): 18 s (50 k-points) and 82 s (432 k-points) on 4 vCPUs (Intel Xeon Platinum 8488C).", "Our DFT code, r²SCAN single point with band energies, 3 runs (8 atoms): from 15 s (5×5×5 k-mesh, bands at 4 k-points) to 2.2 min (200 k-points, bands at 296 k-points) on 4 vCPUs (Intel Xeon), summing to 2.8 min.", "Our DFT code, r²SCAN single point with band energies (8 atoms, 200 k-points, bands at 10 k-points): 6 s on 16 vCPUs (AMD EPYC).", "Our DFT code, HSE06 single point with band energies, 3 runs (8 atoms, 75 k-points): from 2.5 min (bands at 2 k-points) to 3.4 min (bands at 5 k-points) on 16 vCPUs (AMD EPYC), summing to 8.8 min.", "Our DFT code, HSE06 single point (8 atoms, 75 k-points): 73 s on 16 vCPUs (AMD EPYC).", "Our DFT code, r²SCAN DFPT permittivity and Born charges with their ground state (8 atoms, 42 k-points): 3.0 min on 16 vCPUs (AMD EPYC).", "Our DFT code, r²SCAN DFPT Γ-point phonons with their ground state (8 atoms, 42 k-points): 78 min on 4 vCPUs (Intel Xeon 6975P-C).", "pydefect, finite-size charge corrections, 8 runs: 2 to 3 s each on 4 vCPUs (AMD EPYC), summing to 18 s.", "Its runs, timed or not, include those on the perfect crystal, and the semilocal search for the defect's structures."]}}